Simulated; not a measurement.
{"formula": "Ca2NiPt3Ge4", "space_group": "P-4m2", "property": "optical response and colour of a metal", "method": {"name": "r²SCAN", "program": "dft", "known_error": "In our tests on 21 metals, its reflectance near 633 nm missed the measured one by 4 percentage points in the median, but by 19 to 28 in copper, TiN and AuAl₂, and in an earlier test by 38 in VN."}, "notes": ["The spectrum is that of independent particles, without local fields or spin–orbit coupling. The free electrons' damping isn't calculated, but taken as 0.1 eV. The transitions between bands are smeared by 0.1 eV, and their lifetimes, which would smooth peaks and dips, are left out.", "A reflectance is a flat surface's at normal incidence, and the colour is that of its mirror reflection in daylight. They and ε are means over polarisations. The film is free-standing and has that mean ε, and the sunlight is AM1.5G. The sphere is far smaller than the wavelength, and a value for a range is a mean over photon energy.", "The lowest plasmon is taken as the first energy at which ε₁ rises through zero with an ε₂ under 2, or under 5 if that zero is sharp. The strongest peak of energy loss can lie far higher. Over 8 eV ε₁ often grazes zero, so the plasmon can be many eV wide, and another zero could have counted. Its energy hasn't been tested against measurement."], "values": {"unscreened_plasma_energy_of_free_electrons_eV": 4.65, "least_unscreened_plasma_energy_over_polarisations_eV": 2.2, "polarisation_of_plasmon_and_onset": "across c", "lowest_plasmon_eV": 15.08, "interband_onset_eV": null, "reflectance_percent": {"450 nm": 50, "550 nm": 59, "633 nm": 66, "650 nm": 66}, "permittivity_at_633_nm": {"ε1": -9.9, "ε2": 13}, "interband_ε2": {"0.5 eV": 70, "0.75 eV": 58, "1 eV": 37, "1.25 eV": 28, "1.5 eV": 24, "2 eV": 12, "3 eV": 6.1, "5 eV": 6.1}, "plasmonic_quality_−ε1/ε2_at_633_nm": 0.79, "colour_CIELAB": {"L*": 81, "a*": 3, "b*": 10, "C*": 10}, "sunlight_absorbed_by_an_opaque_piece_percent": 35, "daylight_through_a_10_nm_film_percent": 38, "width_of_hyperbolic_range_eV": 0.0, "absorption_of_a_small_sphere_in_water_um2_per_um3": {"400 to 700 nm": 29, "700 to 1350 nm": 4.7}, "mean_interband_ε2_from_800_to_2500_nm": 42}, "structure": {"cell": {"a": 4.231, "c": 10.193}, "sites": [["Ca", "2g", 0, 0.5, 0.2468], ["Ni", "1a", 0, 0, 0], ["Pt", "1b", 0.5, 0.5, 0], ["Pt", "2g", 0, 0.5, 0.6324], ["Ge", "1c", 0.5, 0.5, 0.5], ["Ge", "1d", 0, 0, 0.5], ["Ge", "2g", 0, 0.5, 0.876]], "relaxed_in": "r²SCAN", "starting_structure": "a calculated one from the Alexandria database"}, "ground_state": {"method": "r²SCAN", "program": "dft", "energy_above_hull_meV_per_atom": 19, "magnetic_order": "none"}, "notes_on_the_results": {"notes": ["The free electrons' plasma energy is 4.65 eV (5.5 across c and 2.2 along c). The plasmon is given for light polarised across c, where the crystal conducts best. That polarisation's ε₁ first rises through zero at 3.49 eV, but with an ε₂ of 6.0 that is too damped to count as a plasmon. The lowest zero that is sharp, or has little loss, is the plasmon at 15.08 eV.", "Up to 8 eV, the mean ε₂ of the transitions between bands has a local peak of 7.9 at 6.0 eV. For light polarised across c, the ε₂ of the transitions between bands is already over 1 at 0.3 eV, the lowest energy that is looked at, so no onset is given. A clear window, in which it stays under 1 just above the plasmon, is looked for only where the plasmon lies under 5 eV.", "At 633 nm, depending on the polarisation, it reflects 63% across c and 71% along c, a contrast of 8 points.", "Between 0.5 and 5 eV, a small sphere of it in water absorbs with its most prominent peak at 3.08 eV, where its cross-section for each volume is 53 μm² per μm³ and ε is −2.1 + 4.9i for the polarisation that absorbs most. The sphere's plasmon needs ε₁ near −3.5 and a small ε₂.", "From 5.76 eV to 6.65 eV, ε₁ is negative for one polarisation and positive for another, and that is the widest of several such stretches. But to count as hyperbolic it has to be larger in size than ε₂ in both, and no such range is 0.05 eV wide. Within that stretch it comes nearest at 6.05 eV, where ε is 1.7 + 8.4i across c and −1.4 + 7.1i along c."]}, "run_times": {"this_property": ["r²SCAN single point with independent-particle optics (10 atoms, 300 k-points, 75-point k-mesh for the optics, 162 bands, k·p interpolation between the k-points): 94 s on 4 vCPUs (AMD EPYC)."]}}